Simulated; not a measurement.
{"formula": "PtIn10S10", "space_group": "Pbam", "property": "relaxed structure and formation energy", "method": {"name": "r²SCAN+rVV10", "program": "dft"}, "notes": ["A learned potential took the relaxation's first steps, and DFT finished it. No distortion of lower symmetry was looked for, except any that an order of spins or orbitals brings, so the crystal may be unstable against one.", "The values with spin–orbit coupling rest on a further run, with no atom moved. All the others leave it out.", "The hull is built from a list of measured and predicted phases of these elements, in the same method. Most of those were relaxed by a learned potential and then loosely by DFT, which in a few left the potential's cell as it was.", "In our tests the cohesive energies of 22 transition metals missed by 0.4 eV per atom on average, and a compound carries its elements' errors in proportion.", "A label such as In1 counts that element's sites, in the structure's order.", "The formation energy is relative to fcc Pt, fcc In and orthorhombic S₈.", "Our list of phases has no other structure of this formula, so none was compared."], "caution": "Some of these results are doubtful; see the notes after them.", "values": {"formation_energy_eV_per_atom": -0.693, "energy_above_hull_meV_per_atom": 28, "cohesive_energy_eV_per_atom": 3.71, "band_gap_eV": 0.15, "gap_is_direct": true, "least_direct_gap_eV": 0.15, "density_g_per_cm3": 5.49, "volume_Å3_per_atom": 23.96, "magnetic_order": "none", "formation_energy_with_spin_orbit_eV_per_atom": -0.69, "band_gap_with_spin_orbit_eV": 0.14, "least_direct_gap_with_spin_orbit_eV": 0.14, "dimensions_of_bonding": 3, "is_polar": false, "nearest_neighbours_Å": {"In–S": 2.41, "Pt–In": 2.59}, "neighbours": {"Pt": "6 In (4 at 2.59 and 2 at 2.63 Å) [octahedron, angles 84 to 96°]", "In1": "4 S (2 at 2.68 and 2 at 2.87 Å) and 1 In at 3.41 Å [InS₄, all to one side, with angles of 82, 85, 87 and 166°]", "In2": "3 S (1 at 2.59 and 2 at 2.62 Å) and 1 Pt at 2.63 Å [InS₃, with angles of 76 and 99°]", "In3": "5 S (4 at 2.41 to 2.49 and 1 at 3.28 Å)", "In4": "3 S (1 at 2.54, 1 at 2.57 and 1 at 2.63 Å) and 1 Pt at 2.59 Å [InS₃, with angles of 84, 88 and 91°]", "S1": "3 In (1 at 2.59 and 2 at 2.68 Å)", "S2": "4 In (1 at 2.49, 2 at 2.54 and 1 at 3.28 Å)", "S3": "3 In (1 at 2.41 and 2 at 2.63 Å)", "S4": "4 In at 2.43 to 2.87 Å"}, "lowest_mixture_of_other_formulas": [{"formula": "In2S3", "space_group": "I4_1/amd", "share_of_atoms": 0.476, "formation_energy_eV_per_atom": -0.772, "structure_is_from": "the Materials Project"}, {"formula": "InS", "space_group": "Pnnm", "share_of_atoms": 0.381, "formation_energy_eV_per_atom": -0.706, "structure_is_from": "the Materials Project"}, {"formula": "PtIn2", "space_group": "Fm-3m", "share_of_atoms": 0.143, "formation_energy_eV_per_atom": -0.588, "structure_is_from": "the Materials Project"}], "energy_above_that_mixture_meV_per_atom": 28}, "structure": {"cell": {"a": 11.43, "b": 11.96, "c": 7.361}, "sites": [["Pt", "2a", 0, 0, 0], ["In", "4f", 0, 0.5, 0.2681], ["In", "4g", 0.1666, 0.1517, 0], ["In", "4h", 0.1419, 0.2197, 0.5], ["In", "8i", 0.1248, 0.9061, 0.2503], ["S", "4g", 0.1107, 0.6093, 0], ["S", "4h", 0.0752, 0.7671, 0.5], ["S", "4h", 0.2213, 0.0331, 0.5], ["S", "8i", 0.1678, 0.3244, 0.2193]], "relaxed_in": "r²SCAN+rVV10", "before_relaxation": {"source": "a calculated one from the Open Quantum Materials Database", "space_group": "Pbam", "cell": {"a": 11.595, "b": 12.168, "c": 7.539}, "sites": [["Pt", "2a", 0, 0, 0], ["In", "4f", 0, 0.5, 0.2548], ["In", "4g", 0.1653, 0.1525, 0], ["In", "4h", 0.1432, 0.2183, 0.5], ["In", "8i", 0.1243, 0.9085, 0.2519], ["S", "4g", 0.1119, 0.6076, 0], ["S", "4h", 0.0726, 0.7722, 0.5], ["S", "4h", 0.2213, 0.0321, 0.5], ["S", "8i", 0.1704, 0.3213, 0.2208]]}}, "notes_on_the_results": {"notes": ["With a gap as narrow as this crystal's, r²SCAN+rVV10 can put the wrong valley lowest, as it does in Ge.", "Through its 3 to 5 S, each In shares edges with 0 to 2 In, and corners with 4 to 10 In (In–S–In 97 to 174°). That count leaves out Pt.", "No moments survive from a start with parallel spins.", "The band gap is direct, at the zone-boundary point k = (0, 0, 0.5). Here k is in the reciprocal axes of the conventional cell.", "Spin–orbit coupling changes the gap by at most a third, and on average narrows the direct gaps by under a third of the least one, so the bands are taken not to be inverted by it. Its band edges weren't searched for again with spin–orbit coupling, so its gap with that may be too wide.", "In r²SCAN+rVV10, a gap as narrow as this crystal's is often half the real one, or less."], "on_the_method": {"known_error": "On compounds with a large volume per atom in our tests, it missed measured formation enthalpies by 0.06 eV per atom and volumes by 1.7% on average. Its competing phases and elements may have used any of our builds. Put on one zero, their energies agreed within 0.13 meV per atom in nine of ten, but about one magnetic run in fifty ended in another state."}}, "run_times": {"relaxation_and_ground_state": ["The learned potential PET-MAD, first guess at the structure, which DFT may not use (42 atoms): 19 s on 4 vCPUs (AMD EPYC).", "r²SCAN+rVV10 single point, 6 runs (42 atoms): from 7 s (16 k-points) to 45 s (64 k-points) on 16 vCPUs, summing to 1.8 min.", "r²SCAN+rVV10 relaxation (42 atoms, 24 k-points, 6 steps): 21 s on 16 vCPUs (AMD EPYC).", "r²SCAN+rVV10 single point with band energies, 2 runs (42 atoms, 24 k-points): 13 s (bands at 4 k-points) and 74 s (bands at 36 k-points) on 16 vCPUs (Intel Xeon).", "r²SCAN+rVV10+SOC single point with band energies (42 atoms, 16 k-points, bands at 9 k-points): 39 s on 16 vCPUs (AMD EPYC).", "Together these used 69 vCPU-minutes."]}}